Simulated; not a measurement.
{"formula": "C28H14Cl2N4", "space_group": "P-1", "property": "spin–orbit splittings at the band edges", "method": {"name": "r²SCAN with spin–orbit coupling", "program": "dft", "known_error": "In our tests on 11 semiconductors with no atom heavier than tellurium, r²SCAN's split-off energies were typically 5% under the measured ones (in Carrier and Wei, arXiv:cond-mat/0403409), while its gaps are usually too narrow, and its spin splittings have had only one test against measurement (Sakano et al., arXiv:1205.3005)."}, "notes": ["The bands, and so the gap, were made self-consistent with spin–orbit coupling, with no atom moved.", "The crystal has an inversion, which with time reversal keeps every level twofold, so no band's spins are split.", "Coordinates of k are in the reciprocal axes of the conventional cell."], "caution": "The crystal's structure or ground state is in some doubt; see the notes after the results.", "structure": {"cell": {"a": 7.16, "b": 7.974, "c": 9.803, "alpha": 67.23, "beta": 78.04, "gamma": 86.92}, "sites": [["C", "2i", 0.0051, 0.2426, 0.242], ["C", "2i", 0.0263, 0.9514, 0.8719], ["C", "2i", 0.0678, 0.1709, 0.9816], ["C", "2i", 0.0944, 0.1252, 0.8593], ["C", "2i", 0.2347, 0.756, 0.3973], ["C", "2i", 0.2826, 0.7306, 0.2616], ["C", "2i", 0.2924, 0.9131, 0.4062], ["C", "2i", 0.3694, 0.6878, 0.9711], ["C", "2i", 0.3885, 0.8625, 0.1311], ["C", "2i", 0.4057, 0.0467, 0.2797], ["C", "2i", 0.4176, 0.6658, 0.8338], ["C", "2i", 0.434, 0.8399, 0.988], ["C", "2i", 0.4536, 0.0231, 0.1398], ["C", "2i", 0.47, 0.2049, 0.2897], ["H", "2i", 0.118, 0.3023, 0.9704], ["H", "2i", 0.1478, 0.6539, 0.4953], ["H", "2i", 0.2321, 0.6069, 0.2583], ["H", "2i", 0.2522, 0.9369, 0.5099], ["H", "2i", 0.2808, 0.5836, 0.0659], ["H", "2i", 0.3666, 0.5458, 0.8245], ["H", "2i", 0.4293, 0.2218, 0.3965], ["N", "2i", 0.0505, 0.3788, 0.2468], ["N", "2i", 0.0526, 0.9141, 0.749], ["Cl", "2i", 0.2145, 0.2716, 0.6866]], "relaxed_in": "r²SCAN+rVV10", "starting_structure": "a measured one from the Crystallography Open Database"}, "values": {"r²SCAN_gap_without_the_coupling_eV": 0.2, "r²SCAN_gap_with_the_coupling_eV": 0.19, "valence_top_at": "near k = (0, 0.17, 0.5)", "conduction_bottom_at": "near k = (0, 0, 0.25)", "valence_spin_splitting_meV": 0, "valence_spin_splitting_coefficient_α_eV_Å": 0, "conduction_spin_splitting_meV": 0, "conduction_spin_splitting_coefficient_α_eV_Å": 0}, "ground_state": {"method": "r²SCAN+rVV10", "program": "dft", "energy_above_hull_meV_per_atom": 317, "magnetic_order": "none"}, "notes_on_the_results": {"notes": ["Without the coupling, neither edge is a threefold level that lies clear of the other bands, so no split-off energy is given.", "The remaining notes are on the crystal's structure and ground state.", "Its volume ends 6% smaller than in the measured structure from which it began. The calculation leaves out thermal and zero-point expansion.", "In r²SCAN+rVV10, a gap as narrow as this crystal's is often half the real one, or less."]}, "run_times": {"this_property": ["r²SCAN single point, 2 runs (48 atoms): 5 s (24 k-points) and 13 s (96 k-points) on 16 vCPUs (AMD EPYC).", "r²SCAN single point with band energies, 2 runs (48 atoms, 48 k-points): 17 s (bands at 156 k-points) and 22 s (bands at 52 k-points) on 16 vCPUs.", "r²SCAN+SOC single point with band energies (48 atoms, 36 k-points, with a search for the band edges over many further k-points): 19 s on 16 vCPUs (AMD EPYC).", "Together these used 20 vCPU-minutes."]}}